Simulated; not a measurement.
{"formula": "LaCuOS", "space_group": "P4/nmm", "property": "point defect", "of": {"defect": "Pr on La's site"}, "method": {"name": "r²SCAN supercell at one k-point, searched from several starting structures in PBEsol, corrected for its size, and set against HSE06's band edges, with the 4f electrons of Pr held in the core, as many as Pr³⁺ has", "program": "VASP 6.6.1, with our DFT code for the band edges and the permittivity, and pydefect 0.10.1 for the correction", "known_error": "This sort of defect wasn't checked systematically, but donors' levels deeper than 0.1 eV were 0.4 eV from measured ones on average, and anion vacancies' 0.6 eV; any level at which the 4f shell of Pr gains or loses an electron is missing, and so is any charge that needs one; formation energies were 0.5 eV off for Schottky and Frenkel pairs, nearly all in halides, and a like calculation of neutral oxygen vacancies was 0.8 eV off."}, "notes": ["Charges from +2 to −2 were calculated, in a supercell of 64 atoms whose images lie 11.3 Å apart. There, at one mean-value k-point, away from Γ, VASP relaxed 14 defect structures with PBEsol, and then, with r²SCAN, the best at each charge that the defect held. A relaxation stops, often at its first step in the second functional, once it is predicted to gain under 4 meV more in the first or 8 meV in the second, and that gain is counted. One that runs out of steps may have up to 50 meV left. The size correction (after Kumagai and Oba) uses a static permittivity of 17 to 23 by axis.", "The competing phases have Pr only as trivalent, so a real phase with another valence could raise the defect's least cost.", "O₂ is taken as no richer than at 1000 K and 1 bar, and all else is at 0 K.", "An electron that might trap itself beside it wasn't sought. Only the nearest neighbours are listed, so longer bonds may be left out. HSE06 often makes so wide a gap too narrow, by a few tenths of an eV or, in the widest, by over 2 eV, so levels may lie further from one edge or both than is given, and one just inside the true gap may be missed. The edges' error also passes into the formation energies of charged states, and of those with a shallow or localised carrier.", "The remaining notes are on the crystal's structure and ground state.", "r²SCAN puts Cu's and Ag's filled d levels too high, so such a compound's gap is typically 0.6 to 1.1 eV too narrow, and can close."], "caution": "Some of these results are doubtful; see the notes after them.", "values": {"host_band_gap_eV": 2.89, "stable_charges": [0], "transition_levels": [], "formation_energy_with_fermi_level_at_valence_band_top_eV": {"0": 0.0}, "formation_energy_with_fermi_level_in_mid_gap_eV": 0.0, "growth_for_these_energies": {"favours_the_defect": "most", "chemical_potentials_from_elements_at_0_K_eV": {"Pr": -5.07, "La": -5.49}, "in_equilibrium_with": ["elemental Cu", "solid Cu₃S₂ (structure by analogy)", "solid Pr₂O₂S from the Materials Project"]}}, "structure": {"origin_choice": 2, "cell": {"a": 3.98, "c": 8.536}, "sites": [["La", "2c", 0.25, 0.25, 0.3515], ["Cu", "2a", 0.75, 0.25, 0], ["O", "2b", 0.75, 0.25, 0.5], ["S", "2c", 0.25, 0.25, 0.8419]], "relaxed_in": "r²SCAN", "starting_structure": "a measured one from the Crystallography Open Database"}, "ground_state": {"method": "r²SCAN", "program": "our DFT code", "energy_above_hull_meV_per_atom": 0, "magnetic_order": "none"}, "notes_on_the_results": {"notes": ["Aligned by the mean electrostatic potential, HSE06's valence-band top lies 0.67 eV below r²SCAN's, and its conduction-band bottom 0.27 eV above r²SCAN's, whose gap is 1.96 eV with the supercell's settings. Unless it is said below, a deep level stays put while those edges move, so its depth changes by that edge's shift.", "The defect is neutral at every Fermi level, with no level in the gap.", "At a charge of 0, it has 4 O at 2.35 Å and 4 S at 3.25 Å, where La had 4 O at 2.36 Å and 4 S at 3.26 Å.", "The 4f electrons of Pr are held in the core, so any band edge, level or trapping that they would bring is left out. Much of the conduction-band bottom lies on La, whose 4f levels r²SCAN misplaces, so the defect's levels are less sure than usual.", "With the Fermi level at the valence-band top, the formation energy is 3.04 eV at a charge of +2. By these runs that charge is never stable, and in a larger cell the defect may not keep it."]}, "run_times": {"this_property": ["Our DFT code, r²SCAN single point (8 atoms, 64 k-points): 6 s on 4 vCPUs (AMD EPYC).", "Our DFT code, HSE06 single point (8 atoms, 64 k-points): 16 s on 16 vCPUs (AMD EPYC).", "Our DFT code, r²SCAN single point with band energies (8 atoms, 128 k-points, bands at 4 k-points): 6 s on 4 vCPUs (AMD EPYC).", "Our DFT code, r²SCAN DFPT Γ-point phonons, permittivity and Born charges with their ground state (8 atoms, 100 k-points, further k-points of its own for the field's response): 33 s on 16 vCPUs (AMD EPYC).", "pydefect, finite-size charge corrections, 13 runs: 2 to 4 s each on 4 vCPUs (AMD EPYC), summing to 37 s.", "Its runs, timed or not, include those on the perfect crystal, and any on an element, but not those behind its hull of competing phases."]}}